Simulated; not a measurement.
{"formula": "HoAuSn", "space_group": "F-43m", "property": "second-order optical susceptibility", "method": {"name": "r²SCAN perturbation theory to third order, for the electrons at low frequency with the ions held", "program": "Our DFT code, with our own scripts for the figures over directions", "known_error": "The error of these figures isn't known, since our tests against measurement counted no such run."}, "notes": ["The response has local fields but no excitons, and keeps r²SCAN's own gap, which is about 0.2 eV on its k-mesh, though a mesh can miss the band edges.", "A direction in square brackets is a lattice vector's.", "The remaining notes are on the crystal's structure and ground state.", "Ho is calculated as trivalent, with its 4f electrons held in the core, so their moment and levels are left out. Its PAW file is pslibrary's, regenerated with an added f projector that was set by agreement with VASP.", "In an intermetallic compound, boride, carbide or silicide of a transition metal, the gap in r²SCAN can be too wide as well as too narrow.", "With spin–orbit coupling a gap in r²SCAN is usually too narrow, so it needn't be nearer the real one than the gap without.", "The ground state's values with spin–orbit coupling are our DFT code's without it, plus the changes that VASP finds in r²SCAN, since our DFT code can't add it with our PAW files that hold 4f electrons in the core."], "caution": "Some of these results are doubtful; see the notes after them.", "structure": {"cell": {"a": 6.657}, "sites": [["Ho", "4a", 0, 0, 0], ["Au", "4c", 0.25, 0.25, 0.25], ["Sn", "4b", 0.5, 0.5, 0.5]], "relaxed_in": "r²SCAN", "starting_structure": "a measured one from the Crystallography Open Database"}, "values": {"powder_d_pm_per_V": null, "largest_d_with_pump_and_harmonic_polarised_alike_pm_per_V": null}, "ground_state": {"method": "r²SCAN", "program": "our DFT code", "energy_above_hull_meV_per_atom": 0, "magnetic_order_without_4f_moments": "none"}, "notes_on_the_results": {"notes": ["This run failed a check, so its figures are only in these notes, as calculated, and aren't given as values. In r²SCAN the gap is only 0.13 eV, under our limit of 0.3 eV, below which a response of third order may be far off.", "d = χ⁽²⁾/2 in pm/V, with x, y and z along a, b and c: d₁₄ = −588, and symmetry gives the rest.", "Kurtz and Perry's root mean square over orientations, as for a powder, is 497 pm/V. With the pump and its harmonic polarised alike, d reaches 679 pm/V, along [111].", "The electrons' refractive index at low frequency is 4.411. Miller's ratio, the powder's d over the cube of the mean susceptibility of 18.5, is 0.079 pm/V. The run bounds its own numerical error at 10.8 pm/V in an entry of d.", "Spin–orbit coupling, which this response leaves out, closes the crystal's calculated gap, and if it closes the real one these values don't hold."]}, "run_times": {"this_property": ["Our DFT code, r²SCAN DFPT Raman tensors and χ⁽²⁾ with their ground state (3 atoms, 5×5×5 k-mesh, 8×8×8 non-uniform k-mesh for the field's response in a reduced basis): 2.8 min on 16 vCPUs (AMD EPYC)."]}}